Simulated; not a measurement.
{"formula": "AgZn2In", "space_group": "Cm", "property": "optical response and colour of a metal", "method": {"name": "r²SCAN", "program": "dft", "known_error": "In our tests on 21 metals, its reflectance near 633 nm missed the measured one by 4 percentage points in the median, but by 19 to 28 in copper, TiN and AuAl₂, and in an earlier test by 38 in VN."}, "notes": ["The spectrum is that of independent particles, without local fields or spin–orbit coupling. The free electrons' damping isn't calculated, but taken as 0.1 eV. The transitions between bands are smeared by 0.1 eV, and their lifetimes, which would smooth peaks and dips, are left out.", "A reflectance is a flat surface's at normal incidence, and the colour is that of its mirror reflection in daylight. They and ε are means over polarisations. The film is free-standing and has that mean ε, and the sunlight is AM1.5G. The sphere is far smaller than the wavelength, and a value for a range is a mean over photon energy.", "r²SCAN puts the filled d bands of Ag too high, so any transitions from them begin too low, in a true metal by some tenths of an eV.", "The lowest plasmon is taken as the first energy at which ε₁ rises through zero with an ε₂ under 2, or under 5 if that zero is sharp. The strongest peak of energy loss can lie far higher. Over 8 eV ε₁ often grazes zero, so the plasmon can be many eV wide, and another zero could have counted. Its energy hasn't been tested against measurement."], "values": {"unscreened_plasma_energy_of_free_electrons_eV": 8.51, "least_unscreened_plasma_energy_over_polarisations_eV": 6.74, "polarisation_of_plasmon_and_onset": "in the direction in which the crystal conducts best", "lowest_plasmon_eV": 10.56, "interband_onset_eV": null, "reflectance_percent": {"450 nm": 79, "550 nm": 78, "633 nm": 78, "650 nm": 78}, "permittivity_at_633_nm": {"ε1": -22, "ε2": 23}, "interband_ε2": {"0.5 eV": 93, "0.75 eV": 45, "1 eV": 32, "1.25 eV": 26, "1.5 eV": 25, "2 eV": 22, "3 eV": 9.9, "5 eV": 1.7}, "plasmonic_quality_−ε1/ε2_at_633_nm": 0.97, "colour_CIELAB": {"L*": 91, "a*": 0, "b*": -1, "C*": 1}, "sunlight_absorbed_by_an_opaque_piece_percent": 19, "daylight_through_a_10_nm_film_percent": 16, "width_of_hyperbolic_range_eV": 0.0, "absorption_of_a_small_sphere_in_water_um2_per_um3": {"400 to 700 nm": 7.0, "700 to 1350 nm": 2.6}, "mean_interband_ε2_from_800_to_2500_nm": 39}, "structure": {"cell": {"a": 8.886, "b": 3.649, "c": 4.582, "beta": 103.43}, "sites": [["Ag", "2a", 0, 0, 0], ["Zn", "2a", 0.2572, 0, 0.7802], ["Zn", "2a", 0.5127, 0, 0.5597], ["In", "2a", 0.7546, 0, 0.2846]], "relaxed_in": "r²SCAN", "starting_structure": "a calculated one from the Alexandria database"}, "ground_state": {"method": "r²SCAN", "program": "dft", "energy_above_hull_meV_per_atom": 106, "magnetic_order": "none"}, "notes_on_the_results": {"notes": ["The free electrons' plasma energy is 8.51 eV (9.4 along b, 9.2 at 35° from c and 6.7 at 22° from a). The plasmon is given for light polarised in the direction in which the crystal conducts best. With the transitions between bands, the lowest plasmon lies at 10.56 eV, where that polarisation's ε₁ rises through zero and ε₂, with the free electrons' part, is 0.90.", "For light polarised in the direction in which the crystal conducts best, the ε₂ of the transitions between bands is already over 1 at 0.3 eV, the lowest energy that is looked at, so no onset is given. A clear window, in which it stays under 1 just above the plasmon, is looked for only where the plasmon lies under 5 eV.", "At 633 nm, by axis, ε is −32 + 17i along b, −31 + 20i at 30° from c and −3.2 + 32i at 16° from a. Depending on the polarisation, the reflectance runs from 63 to 86%, a contrast of 22 points by the unrounded values.", "The absorption of a small sphere of it in water has no strong, clear peak between 0.5 and 5 eV, but rises to 248 μm² per μm³ by 5 eV. The sphere's plasmon needs ε₁ near −3.5 and a small ε₂.", "From 1.44 eV to 1.80 eV, ε₁ is negative for one polarisation and positive for another. But to count as hyperbolic it has to be larger in size than ε₂ in both, and no such range is 0.05 eV wide. Within that stretch it comes nearest at 1.56 eV, where ε is −46 + 27i along b and 4.8 + 26i at 28° from a."]}, "run_times": {"this_property": ["r²SCAN single point with independent-particle optics (4 atoms, 768 k-points, 384-point k-mesh for the optics, 52 bands, k·p interpolation between the k-points): 92 s on 4 vCPUs (Intel Xeon)."]}}